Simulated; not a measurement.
{"formula": "V4Mn3Fe", "space_group": "Pmmm", "property": "relaxed structure and formation energy", "method": {"name": "r²SCAN", "program": "dft", "known_error": "On magnetic metals in our tests, it missed measured formation enthalpies by 0.08 eV per atom and volumes by 2% on average. Its competing phases and elements may have used any of our builds. Put on one zero, their energies agreed within 0.13 meV per atom in nine of ten, but about one magnetic run in fifty ended in another state."}, "notes": ["A learned potential took the relaxation's first steps, and DFT finished it. No distortion of lower symmetry was looked for, except any that an order of spins or orbitals brings, so the crystal may be unstable against one.", "The hull is built from a list of measured and predicted phases of these elements, in the same method. Most of those were relaxed by a learned potential and then loosely by DFT, which in a few left the potential's cell as it was.", "In our tests the cohesive energies of 22 transition metals missed by 0.4 eV per atom on average, and a compound carries its elements' errors in proportion.", "The states at the Fermi level are averaged over about 0.1 eV.", "A label such as V1 counts that element's sites, in the structure's order.", "The formation energy is relative to bcc V, antiferromagnetic δ-Mn (lower in r²SCAN than its usual form) and ferromagnetic bcc Fe.", "Our list of phases has no other structure of this formula, so none was compared.", "r²SCAN puts the magnetic metals Cr, Fe and Co too low in energy beside many of their compounds, so one that has been made can seem unstable, most of all where that element is among its competing phases. In our tests, the formation energies of CoSb, Co₂P, Zr₂Co, HfCo₂, FeGe, FeSi and Cr₃Si lay about 0.1 to 0.2 eV per atom above measured ones, but those of Pt's alloys with Cr or Fe (CrPt₃, FePt, FePt₃ and Fe₃Pt) lay about as far below.", "r²SCAN can give a metal moments that are too large, or that the real one lacks, and can choose the wrong order.", "r²SCAN's large moments on V made several metals' volumes over 5% too large in our tests."], "values": {"formation_energy_eV_per_atom": -0.19, "energy_above_hull_meV_per_atom": 5, "cohesive_energy_eV_per_atom": 4.32, "band_gap_eV": 0.0, "states_at_fermi_level_per_eV_per_atom": 0.58, "unenhanced_sommerfeld_coefficient_mJ_per_K2_per_mol_of_atoms": 1.36, "density_g_per_cm3": 6.63, "volume_Å3_per_atom": 13.3, "magnetic_order": "ferrimagnetic", "kind_of_order_is_decided_in_this_method": true, "net_moment_μB_per_formula_unit": 1.42, "dimensions_of_bonding": 3, "is_polar": false, "nearest_neighbours_Å": {"V–Fe": 2.56, "V–Mn": 2.58}, "neighbours": {"V1": "8 Mn at 2.58 Å and 6 V (2 at 2.98 and 4 at 3.01 Å)", "V2": "4 Fe at 2.58 Å, 4 Mn at 2.59 Å and 6 V (4 at 2.97 and 2 at 2.98 Å)", "V3": "2 Fe at 2.56 Å, 6 Mn (4 at 2.58 and 2 at 2.61 Å) and 6 V (2 at 2.97, 2 at 2.98 and 2 at 3.01 Å)", "Mn1": "8 V (4 at 2.58 and 4 at 2.61 Å) and 6 Mn (2 at 2.98 and 4 at 2.99 Å)", "Mn2": "8 V (6 at 2.58 and 2 at 2.59 Å), 4 Mn (2 at 2.98 and 2 at 2.99 Å) and 2 Fe at 2.99 Å", "Fe": "8 V (4 at 2.56 and 4 at 2.58 Å), 2 Fe at 2.98 Å and 4 Mn at 2.99 Å"}, "lowest_mixture_of_other_formulas": [{"formula": "VMn", "space_group": "Pm-3m", "share_of_atoms": 0.75, "formation_energy_eV_per_atom": -0.224, "structure_is_from": "the Materials Project"}, {"formula": "VFe2", "space_group": "I4/mmm", "share_of_atoms": 0.15, "formation_energy_eV_per_atom": -0.127, "structure_is_by_analogy": true}, {"formula": "V3Fe", "space_group": "P4/mmm", "share_of_atoms": 0.1, "formation_energy_eV_per_atom": -0.085, "structure_is_by_analogy": true}], "energy_above_that_mixture_meV_per_atom": 5}, "structure": {"cell": {"a": 2.978, "b": 4.224, "c": 8.458}, "sites": [["V", "1a", 0, 0, 0], ["V", "1c", 0, 0, 0.5], ["V", "2r", 0, 0.5, 0.2535], ["Mn", "1f", 0.5, 0.5, 0], ["Mn", "2s", 0.5, 0, 0.2495], ["Fe", "1h", 0.5, 0.5, 0.5]], "relaxed_in": "r²SCAN", "before_relaxation": {"source": "a calculated one from the Alexandria database", "space_group": "Pmmm", "cell": {"a": 2.878, "b": 4.051, "c": 8.094}, "sites": [["V", "1a", 0, 0, 0], ["V", "1c", 0, 0, 0.5], ["V", "2r", 0, 0.5, 0.2474], ["Mn", "1f", 0.5, 0.5, 0], ["Mn", "2s", 0.5, 0, 0.2524], ["Fe", "1h", 0.5, 0.5, 0.5]]}}, "run_times": {"relaxation_and_ground_state": ["The learned potential PET-OMat, first guess at the structure, which DFT may not use (8 atoms): 7 s on 4 vCPUs (AMD EPYC).", "r²SCAN single point (8 atoms, 96 k-points, spin-polarised): 33 s on 4 vCPUs (AMD EPYC).", "r²SCAN relaxation, 5 runs: from 10 s (8 atoms, 378 k-points, 6 steps) to 40 s (16 atoms, 216 k-points, spin-polarised, 4 steps) on 16 vCPUs (AMD EPYC), summing to 2.1 min.", "r²SCAN single point, 43 runs (8 atoms, light settings): from 11 s (420 k-points) to 64 s (420 k-points, spin-polarised) on 4 vCPUs (AMD EPYC), summing to 23 min.", "r²SCAN single point, 18 runs (spin-polarised): from 13 s (8 atoms, 840 k-points) to 42 s (16 atoms, 240 k-points, light settings) on 16 vCPUs (AMD EPYC), summing to 7.3 min.", "r²SCAN relaxation, 2 runs (16 atoms, spin-polarised): 2.9 min (245 k-points, 9 steps) and 27 min (216 k-points, 7 steps) on 16 vCPUs (AMD EPYC).", "r²SCAN relaxation, with its SCF unconverged (16 atoms, 216 k-points, spin-polarised): 4.9 min on 16 vCPUs (AMD EPYC).", "r²SCAN single point with band energies (8 atoms, 840 k-points, bands at 366 k-points, spin-polarised): 17 s on 16 vCPUs (AMD EPYC).", "Together these used 13 vCPU-hours."]}}